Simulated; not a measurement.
{"material": "amorphous Si₇₈Al₂₂ oxynitride with 49% N", "family": "silicate glasses and oxynitrides", "design": {"base": "Si", "second": "Al", "second_percent": 22, "third": null, "third_percent": 0, "fourth": null, "fourth_percent": 0, "nitrogen": 49}, "nominal_atomic_percent": {"Al": 8.74, "N": 29.54, "O": 30.75, "Si": 30.98}, "method": "One cell of this glass, which learned potentials quenched from the melt and DFT then relaxed. One cell's values scatter about the glass's. Springs kept the hot anions from pairing. So fast a quench leaves more disorder than a real glass has, and the composition may really crystallise or unmix. VASP then calculated the cells in r²SCAN+rVV10 at one k-point, without spin. A cell counts as relaxed if no force is over 0.15 eV/Å. A learned potential proposes how the ions follow a strain or a field, and directions in which it slides are pinned. That can leave one cell's modulus a fifth too high. The moduli are Voigt's averages, an upper bound. Neighbours are counted within 1.32 times the cation's usual distance to its three nearest anions, and their means are over the cations. The mean bond length averages each kind of bond's median. The formation energy is from the elements' crystals and molecules, whose runs had their own cutoff and k-meshes, with no correction. The electrons' responses are plain r²SCAN's. The spectrum is of independent electrons on a finer mesh, with the empty bands raised by HSE06's shift. Tauc's line is fitted where α is 30,000 to 200,000 per cm, and no gap is given where it ends well below the cells' lowest transitions. The index is at 633 nm, from ε∞ in a finite field, with that spectrum's dispersion.", "check_against_measurements": {"summary": "Against measurements on dense films and bulk glasses of oxides and oxynitrides, this method's mean error, and its root-mean-square error in a change, were: density 1% low and 5% (45 cases); Young's modulus 18% low and 21% (29 cases); index 1% high and 3% (34 cases); dielectric constant κ 3% low and 37% (76 cases); Tauc gap 13% low and 23% (31 cases, and 1 with no value). Over amorphous materials of all sorts, they were 1% high and 2% for 50 bond lengths, and 1% high and 13% for 53 coordination numbers. No formation energy or thermal conductivity was compared.", "properties": {"density": {"bar": "met", "least_change_taken_as_resolved": "12%"}, "Young's modulus": {"bar": "missed, with an error in a change of 21% (23% among films), against a bar of 11% and 64% for predicting no change", "least_change_taken_as_resolved": "26%"}, "refractive index": {"bar": "missed, with an error in a change of 4.1% among films, against a bar of 3.5% and 19% for predicting no change", "least_change_taken_as_resolved": "7%"}, "dielectric constant κ": {"bar": "missed, with an error in a change of 37% (45% among films), against a bar of 15% and 90% for predicting no change", "least_change_taken_as_resolved": "57%"}, "Tauc gap": {"bar": "missed, with an error in a change of 23%, against a bar of 9% and 39% for predicting no change", "least_change_taken_as_resolved": "26%"}, "mean bond length": {"bar": "missed, with an error in a change of 2.7% among films, against a bar of 2% and 22% for predicting no change", "least_change_taken_as_resolved": "4%"}, "mean coordination number": {"bar": "missed, with an error in a change of 13% (15% among films), against a bar of 10% and 69% for predicting no change", "least_change_taken_as_resolved": "17%"}}}, "atoms_in_the_cell": {"Al": 8, "N": 28, "O": 30, "Si": 30}, "density_g_per_cm3": 2.702, "youngs_modulus_gpa": 158.34, "mean_coordination": 4.026, "mean_bond_length_angstrom": 1.728, "formation_energy_ev_per_atom": -1.987, "bulk_modulus_gpa": 105.069, "shear_modulus_gpa": 63.395, "failures": [], "structure_from_the_learned_potential": {"cubic_cell_side_angstrom": 10.599, "positions_angstrom": {"Al": [[7.669, 2.783, 0.058], [4.812, 10.187, 3.942], [1.557, 6.425, 4.992], [7.96, 2.589, 2.734], [9.058, 5.056, 0.8], [2.91, 9.083, 10.372], [0.067, 8.449, 4.768], [8.611, 10.164, 6.238]], "N": [[1.562, 9.32, 8.996], [9.469, 5.777, 9.794], [7.165, 9.951, 0.005], [6.989, 6.992, 9.591], [4.637, 6.084, 9.887], [10.587, 8.715, 0.682], [5.887, 0.218, 8.083], [9.892, 6.039, 2.066], [6.937, 1.755, 1.402], [4.054, 4.844, 7.258], [9.162, 3.205, 1.185], [2.844, 7.568, 0.925], [2.353, 10.031, 1.316], [10.516, 4.705, 7.47], [10.123, 6.419, 5.074], [8.572, 4.06, 5.666], [8.16, 1.265, 6.61], [1.192, 7.922, 3.219], [6.556, 3.327, 3.718], [1.98, 5.04, 9.234], [4.245, 2.505, 2.17], [3.427, 6.341, 4.742], [3.865, 8.732, 3.425], [9.936, 10.054, 5.089], [9.046, 1.859, 3.982], [5.565, 8.056, 7.413], [4.656, 9.039, 9.678], [1.764, 4.652, 5.615]], "O": [[1.941, 2.797, 7.751], [5.877, 2.683, 6.958], [6.438, 4.591, 8.5], [3.304, 9.68, 7.044], [7.761, 5.691, 3.743], [1.389, 2.867, 1.742], [3.013, 2.757, 10.315], [0.242, 0.041, 2.754], [6.183, 5.092, 5.855], [5.635, 10.547, 2.304], [0.063, 2.419, 6.057], [0.605, 7.122, 8.657], [0.42, 3.166, 9.905], [5.948, 7.41, 4.549], [4.117, 3.682, 4.753], [9.218, 8.494, 8.916], [1.349, 8.082, 6.129], [3.147, 4.819, 1.331], [3.053, 7.24, 7.987], [0.04, 0.925, 0.414], [7.831, 8.654, 6.051], [8.294, 10.311, 2.672], [7.441, 2.178, 9.092], [8.494, 6.404, 7.338], [9.295, 8.039, 3.27], [4.855, 0.931, 10.528], [4.745, 1.234, 4.407], [7.132, 4.565, 0.362], [5.487, 9.68, 5.596], [4.885, 6.444, 2.298]], "Si": [[7.238, 10.567, 1.501], [5.638, 4.261, 7.147], [9.533, 0.27, 3.669], [8.566, 6.967, 8.888], [6.329, 5.448, 9.837], [0.101, 2.517, 0.775], [2.938, 3.22, 1.303], [3.357, 5.758, 8.539], [4.906, 9.694, 7.226], [9.193, 6.399, 3.608], [2.17, 8.567, 7.527], [9.098, 2.392, 5.612], [5.237, 1.369, 1.422], [5.78, 10.358, 9.781], [3.84, 6.251, 1.037], [10.481, 7.671, 2.05], [6.323, 8.202, 5.891], [6.874, 1.603, 7.689], [2.576, 8.601, 2.32], [0.69, 10.282, 1.246], [3.425, 4.869, 5.582], [0.332, 5.542, 8.892], [0.978, 3.604, 6.667], [4.509, 7.182, 3.766], [0.169, 8.469, 9.53], [5.495, 7.701, 9.086], [7.197, 4.505, 4.729], [9.413, 5.419, 6.398], [1.923, 3.328, 9.27], [4.946, 2.708, 3.812]]}}, "structure_relaxed_by_dft": {"cubic_cell_side_angstrom": 10.586, "positions_angstrom": {"Al": [[7.659, 2.777, 0.051], [4.818, 10.173, 3.945], [1.557, 6.429, 4.958], [7.945, 2.584, 2.732], [9.038, 5.049, 0.798], [2.902, 9.08, 10.351], [0.052, 8.433, 4.752], [8.623, 10.142, 6.264]], "N": [[1.553, 9.31, 8.974], [9.453, 5.778, 9.785], [7.135, 9.921, 0.012], [6.979, 6.99, 9.576], [4.628, 6.077, 9.88], [10.575, 8.7, 0.677], [5.879, 0.219, 8.071], [9.88, 6.027, 2.06], [6.922, 1.75, 1.396], [4.048, 4.845, 7.256], [9.146, 3.197, 1.186], [2.854, 7.57, 0.916], [2.355, 10.029, 1.31], [10.495, 4.689, 7.467], [10.108, 6.402, 5.068], [8.562, 4.053, 5.653], [8.158, 1.261, 6.602], [1.205, 7.898, 3.214], [6.541, 3.313, 3.719], [1.969, 5.043, 9.228], [4.234, 2.503, 2.174], [3.428, 6.339, 4.731], [3.872, 8.725, 3.42], [9.934, 10.046, 5.094], [9.047, 1.861, 3.969], [5.557, 8.039, 7.396], [4.638, 9.034, 9.642], [1.759, 4.662, 5.616]], "O": [[1.948, 2.799, 7.744], [5.871, 2.681, 6.94], [6.431, 4.583, 8.496], [3.303, 9.661, 7.014], [7.748, 5.679, 3.738], [1.383, 2.862, 1.746], [3.02, 2.778, 10.312], [0.238, 0.018, 2.75], [6.174, 5.095, 5.851], [5.628, 10.535, 2.313], [0.07, 2.41, 6.046], [0.596, 7.117, 8.64], [0.423, 3.161, 9.895], [5.962, 7.402, 4.537], [4.108, 3.679, 4.764], [9.203, 8.498, 8.877], [1.343, 8.062, 6.112], [3.129, 4.827, 1.35], [3.045, 7.237, 7.985], [0.037, 0.923, 0.413], [7.841, 8.634, 6.064], [8.279, 10.301, 2.676], [7.429, 2.168, 9.081], [8.475, 6.392, 7.325], [9.297, 8.023, 3.277], [4.835, 0.937, 10.51], [4.718, 1.226, 4.413], [7.124, 4.564, 0.368], [5.507, 9.669, 5.585], [4.89, 6.438, 2.295]], "Si": [[7.226, 10.547, 1.502], [5.629, 4.257, 7.141], [9.526, 0.267, 3.675], [8.55, 6.963, 8.871], [6.321, 5.449, 9.827], [0.093, 2.515, 0.775], [2.932, 3.226, 1.317], [3.349, 5.754, 8.53], [4.902, 9.682, 7.215], [9.183, 6.377, 3.603], [2.164, 8.554, 7.504], [9.09, 2.386, 5.603], [5.22, 1.368, 1.419], [5.762, 10.349, 9.767], [3.84, 6.25, 1.035], [10.479, 7.654, 2.047], [6.332, 8.183, 5.887], [6.867, 1.597, 7.672], [2.586, 8.596, 2.315], [0.693, 10.269, 1.242], [3.416, 4.874, 5.579], [0.325, 5.537, 8.88], [0.979, 3.597, 6.657], [4.516, 7.177, 3.763], [0.16, 8.468, 9.511], [5.487, 7.696, 9.071], [7.182, 4.493, 4.727], [9.401, 5.408, 6.387], [1.925, 3.331, 9.261], [4.931, 2.701, 3.823]]}}, "run_times": ["melt and quench on the learned potential PET-MAD-S 1.6 (with VASP's single points, to correct its pressure), 6 runs (96 to 101 atoms): 3,061 to 7,042 s each on 4 vCPUs (AMD EPYC, Intel Xeon).", "r²SCAN+rVV10 relaxation in VASP, 6 runs (96 to 101 atoms): 218 to 315 s each on 16 vCPUs (AMD EPYC, Intel Xeon).", "r²SCAN response to a field in VASP, 4 runs (98 to 101 atoms): 784 to 1,192 s each on 16 vCPUs (AMD EPYC).", "r²SCAN+rVV10 force constants in VASP, 4 runs (98 to 101 atoms): 425 to 821 s each on 16 vCPUs (AMD EPYC).", "r²SCAN+rVV10 elastic constants in VASP, 6 runs (96 to 101 atoms): 622 to 815 s each on 16 vCPUs (AMD EPYC, Intel Xeon).", "HSE06 levels in VASP, 4 runs (98 to 101 atoms): 110 to 138 s each on 16 vCPUs (AMD EPYC).", "r²SCAN optical spectrum in VASP, 4 runs (98 to 101 atoms): 463 to 552 s each on 16 vCPUs (AMD EPYC)."]}